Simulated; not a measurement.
{"material": "amorphous C₄₃H₂₉N₁₅Si₁₃ at 1.940 g/cm³", "family": "covalent amorphous films", "design": {"base": "C", "second": "H", "second_percent": 29, "third": "Si", "third_percent": 13, "fourth": "N", "fourth_percent": 15, "packing": 71}, "nominal_atomic_percent": {"C": 43.0, "H": 29.0, "N": 15.0, "Si": 13.0}, "method": "One cell of this glass, which learned potentials quenched from the melt and DFT then relaxed. One cell's values scatter about the glass's. Springs hindered gas molecules from forming while it was hot, and where there is Si they also hinder any O from bonding to C or H. The density is an input. So fast a quench leaves far more dangling bonds than a real film has, and the composition may really crystallise or unmix. VASP then calculated the cells in r²SCAN+rVV10 at one k-point, without spin. A learned potential proposes how the ions follow a strain or a field, and directions in which it slides are pinned. That can leave one cell's modulus a fifth too high. The moduli are Voigt's averages, an upper bound. Neighbours are counted within 0.4 Å of the sum of their covalent radii but not across four-membered rings, and their means are over the atoms other than hydrogen. The mean bond length averages each kind of bond's median, and leaves out bonds to hydrogen. The formation energy is from the elements' crystals and molecules, with no correction. The electrons' responses are plain r²SCAN's. The spectrum is of independent electrons on a finer mesh, with the empty bands raised by HSE06's shift. The index is at 633 nm, from ε∞ in a finite field, with that spectrum's dispersion.", "check_against_measurements": {"summary": "Against measurements on deposited films, at their measured densities, this method's mean error, and its root-mean-square error in a change, were: Young's modulus 15% high and 31% (9 cases, and 4 with no value); index 31% high and 76% (10 cases, and 7 with no value); dielectric constant κ 4% low and 23% (13 cases, and 1 with no value). Over amorphous materials of all sorts, they were 1% high and 2% for 50 bond lengths, and 1% high and 13% for 53 coordination numbers. The index did no better than predicting no change. No formation energy or thermal conductivity was compared.", "properties": {"Young's modulus": {"bar": "missed, with an error in a change of 31%, against a bar of 22% and 143% for predicting no change", "least_change_taken_as_resolved": "37%"}, "dielectric constant κ": {"bar": "missed, with an error in a change of 23%, against a bar of 15% and 40% for predicting no change", "least_change_taken_as_resolved": "27%"}, "mean bond length": {"bar": "missed, with an error in a change of 2.7% among films, against a bar of 2% and 22% for predicting no change", "least_change_taken_as_resolved": "4%"}, "mean coordination number": {"bar": "missed, with an error in a change of 13% (15% among films), against a bar of 10% and 69% for predicting no change", "least_change_taken_as_resolved": "17%"}}, "failed": {"refractive index": "an error in a change of 76%, against a bar of 3.5% and 18% for predicting no change"}}, "atoms_in_the_cell": {"C": 55, "H": 37, "N": 19, "Si": 16}, "density_g_per_cm3": 1.94, "youngs_modulus_gpa": 81.021, "mean_coordination": 3.3, "mean_bond_length_angstrom": 1.599, "formation_energy_ev_per_atom": -0.019, "pressure_gpa": 0.448, "bulk_modulus_gpa": 51.452, "shear_modulus_gpa": 32.735, "hse06_gap_between_levels_at_gamma_ev": 0.39, "failures": ["It gave no response to a field. Its gap in r²SCAN is under 0.25 eV, which is too narrow for a finite field."], "structure_from_the_learned_potential": {"cubic_cell_side_angstrom": 10.655, "positions_angstrom": {"C": [[9.773, 5.041, 5.572], [8.45, 2.784, 0.136], [0.403, 1.458, 6.967], [10.501, 6.57, 8.898], [8.468, 4.555, 5.926], [5.173, 7.439, 3.763], [4.361, 10.319, 10.181], [3.196, 7.627, 9.149], [0.796, 7.503, 9.026], [10.476, 3.459, 1.012], [7.89, 3.996, 3.612], [5.293, 6.046, 4.286], [5.977, 2.523, 2.649], [9.373, 4.058, 3.36], [6.701, 5.778, 7.685], [2.452, 10.484, 0.884], [6.345, 4.242, 5.866], [3.521, 7.345, 6.42], [8.247, 3.154, 1.501], [2.952, 8.084, 10.601], [8.313, 7.642, 4.866], [0.451, 0.901, 8.364], [1.064, 6.912, 5.962], [6.569, 5.972, 9.047], [4.619, 7.043, 7.279], [4.508, 7.684, 2.468], [5.211, 2.272, 1.309], [1.47, 0.301, 8.998], [7.307, 3.161, 2.495], [2.075, 7.431, 8.322], [5.786, 5.642, 5.539], [4.546, 5.106, 3.596], [10.568, 7.826, 2.226], [1.33, 10.393, 10.403], [10.322, 7.66, 3.501], [3.648, 9.38, 0.538], [3.686, 6.675, 1.925], [4.659, 9.003, 1.739], [7.378, 4.62, 7.043], [10.622, 5.491, 7.882], [6.105, 1.409, 3.699], [5.773, 6.347, 6.785], [3.019, 6.869, 0.745], [9.022, 7.098, 3.905], [2.213, 7.217, 6.927], [3.627, 5.387, 2.611], [5.474, 6.668, 9.545], [2.609, 4.448, 2.352], [9.791, 2.998, 10.517], [10.438, 6.1, 6.472], [7.58, 3.996, 5.036], [10.234, 4.618, 4.314], [7.527, 8.326, 5.632], [4.455, 7.125, 8.689], [9.547, 3.621, 2.03]], "H": [[10.159, 0.945, 8.896], [9.857, 4.736, 8.05], [4.543, 9.817, 2.477], [0.938, 4.989, 7.948], [2.391, 0.155, 8.443], [9.614, 6.608, 9.523], [7.547, 3.822, 7.775], [1.403, 1.693, 6.594], [10.217, 9.224, 7.752], [10.271, 2.851, 9.565], [4.188, 2.044, 1.642], [2.927, 0.811, 0.822], [1.562, 6.256, 5.229], [3.806, 4.561, 8.021], [8.745, 0.969, 2.809], [7.483, 4.987, 3.299], [5.963, 4.053, 0.533], [8.205, 7.499, 1.633], [0.882, 3.578, 1.059], [10.481, 2.388, 6.955], [7.474, 7.531, 0.146], [9.641, 6.836, 6.611], [3.594, 0.311, 9.774], [0.59, 4.843, 4.007], [2.505, 6.024, 0.304], [5.359, 3.316, 3.064], [7.7, 2.488, 10.075], [7.902, 0.162, 0.461], [8.581, 6.337, 3.278], [1.903, 4.775, 1.591], [3.257, 2.468, 9.881], [5.331, 6.727, 10.612], [0.901, 0.391, 2.009], [4.566, 9.156, 8.441], [4.473, 4.178, 4.109], [7.259, 5.486, 9.733], [0.446, 0.224, 0.171]], "N": [[5.761, 1.735, 9.247], [3.18, 0.931, 4.343], [5.091, 3.537, 0.473], [7.346, 7.694, 1.14], [6.968, 10.414, 0.354], [4.987, 9.672, 5.094], [2.39, 3.262, 2.887], [1.688, 10.414, 2.129], [0.649, 10.147, 4.731], [9.767, 9.528, 6.906], [7.156, 9.583, 3.144], [5.096, 9.87, 8.947], [4.512, 3.838, 8.085], [5.113, 1.426, 6.542], [8.557, 0.316, 5.294], [2.476, 8.702, 4.131], [3.417, 3.426, 5.607], [7.186, 10.408, 7.786], [0.1, 8.025, 1.061]], "Si": [[0.858, 8.373, 4.712], [2.086, 10.36, 3.794], [10.242, 0.161, 5.857], [1.107, 8.547, 10.467], [8.147, 9.809, 6.527], [7.716, 0.514, 3.758], [6.607, 9.163, 1.585], [4.601, 3.003, 9.547], [3.884, 8.308, 4.926], [4.809, 3.186, 6.502], [4.875, 0.734, 4.899], [2.929, 2.618, 4.303], [5.663, 0.898, 0.111], [6.963, 9.236, 9.1], [6.289, 8.781, 4.369], [5.745, 0.658, 7.919]]}}, "structure_relaxed_by_dft": {"cubic_cell_side_angstrom": 10.655, "positions_angstrom": {"C": [[9.772, 5.036, 5.594], [8.485, 2.74, 0.135], [0.358, 1.513, 6.954], [10.515, 6.578, 8.888], [8.428, 4.649, 5.898], [5.188, 7.442, 3.732], [4.358, 10.313, 10.162], [3.174, 7.625, 9.141], [0.777, 7.551, 8.981], [10.536, 3.378, 1.019], [7.916, 3.972, 3.601], [5.298, 6.052, 4.255], [5.995, 2.538, 2.643], [9.432, 3.976, 3.394], [6.68, 5.792, 7.681], [2.451, 10.519, 0.866], [6.311, 4.234, 5.856], [3.52, 7.346, 6.395], [8.302, 3.099, 1.51], [2.914, 8.098, 10.591], [8.33, 7.603, 4.857], [0.422, 0.929, 8.342], [1.04, 6.941, 5.935], [6.547, 5.97, 9.048], [4.603, 7.043, 7.271], [4.488, 7.714, 2.467], [5.228, 2.307, 1.313], [1.476, 0.387, 8.977], [7.339, 3.142, 2.49], [2.063, 7.47, 8.286], [5.782, 5.652, 5.523], [4.528, 5.111, 3.584], [10.48, 7.974, 2.17], [1.343, 10.457, 10.376], [10.264, 7.8, 3.451], [3.636, 9.383, 0.52], [3.646, 6.7, 1.933], [4.644, 9.015, 1.717], [7.356, 4.639, 7.026], [0.002, 5.492, 7.885], [6.115, 1.383, 3.658], [5.765, 6.369, 6.775], [2.978, 6.886, 0.755], [9.065, 7.072, 3.914], [2.201, 7.241, 6.891], [3.577, 5.42, 2.636], [5.449, 6.653, 9.555], [2.478, 4.539, 2.479], [9.836, 2.949, 10.519], [10.437, 6.11, 6.479], [7.561, 4.042, 5.016], [10.274, 4.516, 4.376], [7.538, 8.299, 5.622], [4.425, 7.107, 8.694], [9.605, 3.529, 2.053]], "H": [[10.122, 0.916, 8.867], [9.907, 4.717, 8.053], [4.58, 9.869, 2.427], [0.989, 5.011, 7.937], [2.416, 0.329, 8.429], [9.622, 6.605, 9.512], [7.557, 3.836, 7.747], [1.362, 1.766, 6.591], [10.249, 9.25, 7.734], [10.311, 2.829, 9.556], [4.2, 2.082, 1.632], [2.959, 0.833, 0.835], [1.514, 6.298, 5.172], [3.751, 4.531, 8.015], [8.784, 0.926, 2.778], [7.529, 4.962, 3.23], [6.037, 4.05, 0.516], [7.935, 7.217, 1.909], [0.948, 3.486, 1.049], [10.427, 2.441, 6.96], [7.581, 7.324, 0.254], [9.642, 6.846, 6.63], [3.604, 0.321, 9.758], [0.663, 4.671, 4.136], [2.465, 6.027, 0.322], [5.412, 3.344, 3.091], [7.729, 2.498, 10.058], [7.909, 0.088, 0.384], [8.938, 6.06, 3.573], [1.627, 4.959, 1.928], [3.275, 2.476, 9.929], [5.306, 6.704, 10.626], [0.758, 0.134, 1.98], [4.584, 9.164, 8.408], [4.45, 4.171, 4.088], [7.246, 5.478, 9.726], [0.458, 0.296, 0.142]], "N": [[5.756, 1.732, 9.25], [3.213, 0.95, 4.306], [5.147, 3.557, 0.469], [7.353, 7.625, 1.189], [6.971, 10.336, 0.272], [5.016, 9.675, 5.063], [2.357, 3.322, 2.95], [1.692, 10.415, 2.11], [0.65, 10.228, 4.704], [9.803, 9.528, 6.873], [7.189, 9.554, 3.098], [5.108, 9.86, 8.939], [4.488, 3.835, 8.087], [5.104, 1.413, 6.539], [8.523, 0.27, 5.276], [2.47, 8.749, 4.154], [3.375, 3.427, 5.639], [7.209, 10.41, 7.792], [0.017, 8.134, 0.998]], "Si": [[0.819, 8.436, 4.697], [2.096, 10.402, 3.778], [10.217, 0.204, 5.83], [1.067, 8.604, 10.423], [8.155, 9.756, 6.531], [7.723, 0.495, 3.717], [6.624, 9.106, 1.557], [4.613, 3.02, 9.554], [3.899, 8.336, 4.899], [4.782, 3.173, 6.5], [4.906, 0.744, 4.876], [2.911, 2.621, 4.324], [5.671, 0.887, 0.116], [6.953, 9.233, 9.106], [6.331, 8.773, 4.348], [5.767, 0.666, 7.911]]}}, "run_times": ["melt and quenches on learned NEPs in LAMMPS, and an anneal on PET-MAD-S 1.6, 6 runs (123 to 128 atoms): 8,008 to 8,447 s each on 4 vCPUs (AMD EPYC).", "r²SCAN+rVV10 relaxation in VASP, 6 runs (123 to 128 atoms): 429 to 1,356 s each on 16 vCPUs (AMD EPYC).", "r²SCAN response to a field in VASP, 3 runs (126 to 128 atoms): 1,359 to 2,765 s each on 16 vCPUs (AMD EPYC).", "a step, with no result, 2 runs: 4,764 to 7,364 s each on 16 vCPUs (AMD EPYC, Intel Xeon).", "r²SCAN+rVV10 elastic constants in VASP, 6 runs (123 to 128 atoms): 654 to 1,359 s each on 16 vCPUs (AMD EPYC, Intel Xeon).", "HSE06 levels in VASP, 4 runs (126 to 128 atoms): 104 to 669 s each on 16 vCPUs (AMD EPYC).", "r²SCAN optical spectrum in VASP, 4 runs (126 to 128 atoms): 292 to 794 s each on 16 vCPUs (AMD EPYC, Intel Xeon).", "r²SCAN+rVV10 force constants in VASP (128 atoms): 816 s on 16 vCPUs (AMD EPYC).", "r²SCAN response to a field in VASP, with no result: 51 s on 16 vCPUs (AMD EPYC)."]}